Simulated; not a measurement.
{"formula": "SrScAsO", "space_group": "Pmc2_1", "property": "band gap under pressure", "method": {"name": "r²SCAN, from cells of slightly less and more volume with the shape and atoms relaxed, at 0 K", "program": "dft", "known_error": "In our tests of r²SCAN on nine mostly stiff crystals without moments, the gap's dE/d ln V was on average 1.0 eV from the measured one and its dE/dP 7 meV per GPa, though a soft crystal's error per GPa can be many times that."}, "notes": ["The remaining notes are on the crystal's structure and ground state.", "The gap in r²SCAN is typically 20 to 30% too narrow, by our tests."], "caution": "Some of these results are doubtful; see the notes after them.", "values": {"gap_slope_with_pressure_meV_per_GPa": null, "gap_slope_with_log_volume_eV": null, "least_direct_gap_slope_with_log_volume_eV": -1.14, "hydrostatic_bulk_modulus_GPa": 49.0}, "structure": {"cell": {"a": 4.547, "b": 6.989, "c": 6.239}, "sites": [["Sr", "2a", 0, 0.2118, 0], ["Sc", "2b", 0.5, 0.3942, 0.3922], ["As", "2a", 0, 0.238, 0.5073], ["O", "2b", 0.5, 0.3673, 0.0684]], "relaxed_in": "r²SCAN", "starting_structure": "a calculated one from the Open Quantum Materials Database"}, "ground_state": {"method": "r²SCAN", "program": "dft", "energy_above_hull_meV_per_atom": 126, "band_gap_eV": 1.74, "magnetic_order": "none"}, "notes_on_the_results": {"notes": ["With 2% less and more volume (steps of 0.02 in ln V), and the shape and atoms relaxed, the pressure changes by +1.00 and −0.96 GPa, which is a bulk modulus of 49.0 GPa. Each 1% of volume changes a by 0.31%, b by 0.53% and c by 0.17%.", "The r²SCAN gap changes by +31 meV when squeezed and by −21 meV when stretched. Those make no single slope. The squeezed side alone gives a dE/d ln V of −1.53 eV and the stretched side −1.04, and neither counts as a result.", "The least direct gap changes by +26 meV when squeezed and by −19 meV when stretched, so its dE/d ln V is −1.14 eV and its dE/dP is 23.2 meV per GPa.", "In this method a strain lowers the structure's energy, so it is mechanically unstable, and these results are for it with its symmetry kept."]}, "run_times": {"this_property": ["r²SCAN relaxation in a fixed cell, 8 runs (8 atoms, 200 k-points): from 5 s (2 steps) to 28 s (5 steps) on 16 vCPUs, summing to 2.0 min.", "r²SCAN single point with band energies, 3 runs (8 atoms, 48 k-points): from 29 s (bands at 55 k-points) to 30 s (bands at 58 k-points) on 4 vCPUs (Intel Xeon), summing to 88 s.", "Together these used 38 vCPU-minutes."]}}